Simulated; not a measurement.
{"material": "amorphous Ni₇₁Hf₁₅Al₁₄", "nominal_atomic_percent": {"Al": 14.0, "Hf": 15.0, "Ni": 71.0}, "how_its_cells_were_made": "The learned potential PET-MAD-S 1.6 cooled 6 melts of about 100 atoms (starting temperature 2100 to 2500 K) at 23 to 27 K/ps, with its pressure corrected to DFT's, to 45% of their starting temperature, and then to 300 K in a few ps. VASP, in r²SCAN at one k-point, with collinear spin from a ferromagnetic start, then relaxed each glass's atoms and volume at 0 K. So fast a quench leaves more disorder than a real glass has, and the composition may really crystallise or unmix.", "cell": "Number 5 of 6. One cell's values scatter about the glass's.", "atoms_in_the_cell": {"Al": 14, "Hf": 15, "Ni": 71}, "structure": {"method": "A learned potential's quench, relaxed in r²SCAN by VASP.", "cubic_cell_side_angstrom": 10.754, "positions_angstrom": {"Al": [[7.74, 5.33, 5.3], [10.0, 4.75, 8.77], [6.74, 9.33, 5.78], [7.99, 3.19, 9.99], [0.38, 1.31, 6.86], [9.03, 5.91, 0.28], [2.64, 0.99, 2.12], [6.68, 5.94, 1.67], [8.63, 0.31, 9.72], [4.86, 0.71, 0.43], [6.49, 7.47, 8.92], [4.31, 7.21, 2.43], [2.09, 4.77, 1.01], [4.68, 1.95, 6.91]], "Hf": [[10.73, 8.97, 3.01], [2.08, 10.49, 5.03], [4.07, 4.99, 9.71], [10.72, 5.65, 2.61], [8.52, 0.9, 2.96], [1.18, 7.12, 5.45], [1.79, 8.89, 9.6], [6.5, 9.11, 1.99], [4.68, 10.17, 8.59], [1.56, 2.78, 9.36], [1.36, 2.93, 4.18], [5.62, 2.39, 2.64], [4.5, 6.21, 5.31], [8.23, 2.78, 6.87], [9.4, 8.51, 6.59]], "Ni": [[3.71, 4.13, 7.39], [3.05, 6.53, 7.37], [5.73, 3.12, 0.12], [8.29, 9.18, 3.95], [5.4, 5.83, 7.71], [0.69, 9.68, 7.21], [2.69, 8.3, 3.88], [9.66, 1.66, 0.69], [10.23, 3.92, 0.32], [4.09, 2.12, 9.17], [5.99, 4.09, 6.17], [6.79, 5.34, 10.07], [0.58, 7.27, 8.02], [2.99, 6.97, 0.24], [7.84, 3.2, 4.19], [6.43, 1.37, 9.28], [0.34, 0.84, 2.92], [2.76, 5.47, 3.52], [8.36, 5.21, 3.04], [4.54, 10.45, 5.96], [8.93, 6.95, 8.73], [9.4, 7.0, 4.46], [3.4, 2.79, 0.52], [8.88, 9.82, 1.07], [1.75, 7.11, 2.12], [4.08, 7.71, 9.04], [2.17, 9.37, 1.59], [10.58, 8.0, 0.66], [3.86, 1.35, 4.3], [1.1, 2.62, 1.44], [7.7, 5.07, 7.82], [9.87, 2.09, 4.94], [5.4, 7.22, 0.27], [4.94, 8.62, 4.39], [2.59, 0.48, 10.41], [6.14, 1.93, 5.14], [4.0, 3.64, 4.96], [6.11, 10.74, 3.91], [2.86, 8.82, 6.96], [2.55, 0.48, 7.85], [0.2, 3.61, 6.83], [6.82, 7.14, 3.9], [2.02, 4.83, 5.82], [2.42, 2.38, 6.38], [3.29, 3.31, 2.75], [5.95, 3.55, 8.46], [0.71, 6.06, 10.31], [7.57, 9.34, 8.19], [9.88, 3.15, 2.71], [7.3, 7.17, 6.61], [10.04, 4.52, 4.78], [4.51, 4.94, 1.48], [1.55, 5.05, 8.21], [5.83, 4.75, 3.66], [9.83, 2.32, 8.84], [6.67, 0.57, 7.18], [4.16, 9.18, 0.33], [8.05, 0.51, 5.35], [0.41, 0.39, 9.13], [8.67, 7.49, 2.2], [5.11, 8.15, 6.93], [9.89, 9.05, 9.37], [7.2, 1.08, 0.83], [9.19, 0.22, 7.43], [6.53, 9.84, 10.33], [7.94, 7.93, 10.71], [0.38, 10.56, 0.68], [10.27, 10.48, 5.03], [9.72, 5.87, 6.66], [7.76, 3.47, 1.57], [4.17, 10.09, 2.69]]}}, "density": {"method": "The volume that VASP's r²SCAN gave after the learned potential's quench.", "known_error": "Against 31 measured amorphous metals it was 3% high on average, and its root-mean-square error in a change was 9%.", "g_per_cm3": 9.64}}